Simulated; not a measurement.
{"material": "amorphous SiO₂/largely crystalline HfO₂ with an oxide layer of 75% Tc and 25% Nb", "family": "dipole layers between amorphous silica and largely crystalline hafnia", "design": {"dopant": "Nb", "codopant": "Tc", "share": 75}, "added_cations_1e14_per_cm2": {"Nb": 1.81, "Tc": 5.44}, "method": "Learned potentials made this structure. NEP89 quenched the two films, and PET-MAD relaxed them, and then, with every mass set to 25 u, melted the middle of the stack at 5000 K, held it at 3200 K for 4.5 ps, cooled it to 1400 K in 9 ps and then to 100 K, and relaxed it. r²SCAN at 500 eV (PAW, Γ point, dipole correction) then relaxed it for up to 12 steps, towards 0.12 eV/Å. Atoms tagged 0 stayed where the potentials put them, and those tagged 2 moved as one body. The undoped stacks' and crystalline oxides' values were calculated beforehand in the DFT code, with the same PAW files. A threshold shift is the vacuum step of a blank, which is the same stack with a layer of HfO₂, less this stack's. In trials with Tc alone, no chain of bonds joined the silica to the hafnia in 8 of 11 cells. The shift of such a cell is that of two separate faces with the oxide between them, and not of a bonded gate stack.", "check_against_measurements": "This method missed its check: for six elements, differences between mean shifts were 0.32 V off, where 0.25 was allowed and predicting no change gives 0.44. That supports a large change's direction, and not its size. The other quantities are unchecked. No measured shift was compared for Nb. No measured shift was compared for Tc.", "limits": "There is no silicon channel, gate metal or fixed charge, and the layer was put at the interface by hand. The potentials have no explicit long-range electrostatics. PET-MAD's energies favour large dipoles more than r²SCAN's do, so it probably exaggerates differences between layers. The slab's free faces can set its gap. The melt's height is fixed by an assumed volume for each oxide, which the added thickness mostly repeats.", "note": "This is one small glass. Its step scatters from glass to glass by 0.6 to 1.2 V, depending on the layer, so only the mean of many is a prediction. A state's shares are as the DFT code divides it among the atoms, and another division would give other shares.", "zero_of_the_shifts": "The blank only adds HfO₂ to HfO₂, which should shift nothing, yet its vacuum step lies 0.26 ± 0.05 V from that of the stack with no layer, for an unknown cause. So the zero of these shifts is unsure by about that much, and those from the blank were mostly more negative than the measured ones.", "r2SCAN": {"vacuum_step_hafnia_less_silica_eV": -1.331, "slab_gap_eV": 1.659, "highest_filled_state_shares": {"O": 0.95, "Si": 0.0, "Hf": 0.04, "Tc": 0.0, "Nb": 0.0}, "lowest_empty_state_shares": {"O": 0.48, "Si": 0.0, "Hf": 0.02, "Tc": 0.45, "Nb": 0.05}, "threshold_shift_V": 0.314, "largest_force_left_eV_per_angstrom": 0.111, "dopants": {"Nb": {"effective_coordination_number": 4.82, "oxygen_bond_angstrom": 1.928, "share_of_its_oxygens_on_Si": 0.1, "share_of_its_oxygens_on_Hf": 0.5}, "Tc": {"effective_coordination_number": 3.89, "oxygen_bond_angstrom": 1.711, "share_of_its_oxygens_on_Si": 0.04, "share_of_its_oxygens_on_Hf": 0.33}}, "Si_O_Si_bridges": 47, "oxygens_on_one_Si": 2, "O_O_bonds": 0}, "structure_from_the_learned_potentials": {"cell_angstrom": [10.5, 10.5, 32.0], "elements": "O Si O O O Si Si Si Si O O Si O O O O Si O O O O O O Si O Si O O O O O Si O O O O Si O O Si O O Si O Si Si O O O Si Si Si Si O Si Si O Si O O O Si Si O O O O O O O O O O Hf O O O Hf Hf Hf O O O Hf O O O O Hf Hf Hf Hf O Hf Hf O O O O O Hf Hf O O O Hf Hf Hf O O O O O O O Hf O O O O O O O Hf O O Hf Hf Hf O O Hf O O O O Hf O O O O O O Hf O O O O Tc O O O Tc O Nb O O Tc Tc O O O O Nb O O O O Tc O O O O O O O O Tc", "tags": "1001110111111100000110001101011101111010101110000101000111010000011100012222111221212111111121221122212122212222111211122112121221112211221122121111111111111111111111111111111111", "positions_angstrom": [[4.883, 9.683, 12.035], [4.524, 10.298, 5.97], [1.972, 4.996, 6.516], [3.552, 0.191, 9.925], [5.95, 3.5, 13.108], [5.472, 3.114, 11.597], [3.104, 3.962, 7.086], [1.216, 6.558, 11.722], [5.616, 8.518, 11.195], [1.171, 8.97, 10.008], [0.811, 5.631, 13.001], [1.298, 9.381, 11.615], [4.607, 1.75, 11.727], [9.798, 3.691, 11.101], [4.598, 0.019, 7.608], [3.506, 0.895, 5.306], [0.924, 6.164, 6.981], [7.426, 4.479, 6.363], [9.435, 8.549, 8.68], [2.357, 5.831, 10.827], [7.184, 8.148, 11.603], [1.912, 10.171, 6.911], [0.801, 6.593, 8.55], [9.848, 1.529, 6.314], [1.734, 7.98, 12.332], [7.087, 4.376, 13.875], [3.828, 8.836, 5.745], [8.742, 1.496, 12.23], [4.62, 3.964, 6.419], [0.552, 2.638, 12.788], [7.023, 5.872, 13.232], [0.156, 7.781, 9.467], [3.237, 8.404, 8.264], [6.847, 3.121, 10.681], [6.945, 4.272, 15.485], [4.461, 4.222, 10.962], [3.86, 0.338, 11.518], [7.57, 10.186, 7.563], [8.59, 3.789, 13.596], [2.565, 8.672, 6.79], [10.287, 9.848, 12.008], [9.697, 3.078, 6.72], [9.43, 2.946, 12.55], [5.145, 6.973, 11.558], [6.735, 6.555, 11.792], [2.15, 1.126, 6.189], [9.974, 0.565, 7.627], [9.91, 5.659, 6.597], [6.497, 2.114, 6.95], [3.084, 4.531, 10.169], [7.138, 0.727, 6.379], [9.565, 0.55, 11.187], [8.919, 4.444, 7.068], [8.658, 4.427, 8.687], [4.135, 9.626, 8.892], [7.307, 4.34, 9.643], [5.387, 8.885, 9.633], [0.715, 2.794, 11.128], [6.092, 4.233, 8.565], [2.367, 0.019, 12.088], [2.488, 2.455, 7.085], [8.942, 10.105, 8.445], [6.124, 3.7, 7.022], [1.508, 7.546, 6.307], [8.492, 1.073, 5.534], [7.309, 5.66, 10.579], [8.624, 0.125, 9.95], [10.383, 6.914, 10.837], [3.309, 4.565, 8.551], [6.03, 0.002, 5.434], [0.724, 1.404, 5.457], [2.061, 3.298, 10.471], [3.602, 2.73, 24.876], [5.352, 3.847, 25.157], [0.106, 5.257, 24.675], [5.346, 5.218, 26.626], [8.602, 7.353, 19.784], [7.142, 2.848, 22.178], [7.088, 5.96, 22.733], [7.105, 1.264, 26.266], [7.103, 0.007, 24.685], [0.231, 9.53, 21.274], [1.851, 10.468, 26.638], [1.872, 8.322, 21.205], [7.1, 7.981, 24.868], [1.777, 1.237, 22.893], [2.134, 9.138, 23.05], [3.311, 6.838, 21.336], [5.029, 8.139, 21.416], [3.459, 0.306, 22.6], [8.424, 5.455, 19.456], [10.401, 0.608, 22.523], [3.591, 5.258, 24.675], [9.567, 2.374, 19.358], [8.856, 3.846, 25.16], [8.849, 5.22, 26.627], [0.473, 6.86, 21.467], [5.731, 1.394, 22.439], [8.858, 10.468, 26.637], [5.353, 10.469, 26.64], [5.35, 9.099, 25.167], [3.761, 5.156, 22.423], [3.6, 0.006, 24.683], [8.4, 10.17, 20.561], [0.105, 2.731, 24.878], [3.596, 6.509, 26.261], [1.853, 3.848, 25.163], [9.214, 8.127, 21.472], [0.104, 0.008, 24.679], [0.099, 7.982, 24.87], [5.356, 2.411, 26.686], [1.845, 7.661, 26.69], [8.687, 4.045, 23.035], [5.179, 6.614, 22.823], [4.257, 10.335, 16.992], [3.604, 1.261, 26.266], [3.89, 0.907, 14.47], [5.545, 4.097, 23.019], [7.604, 2.179, 20.324], [1.855, 2.41, 26.694], [5.351, 7.658, 26.688], [1.922, 4.892, 20.119], [6.875, 9.291, 18.029], [7.098, 6.511, 26.256], [3.135, 2.855, 18.366], [7.095, 5.257, 24.671], [7.057, 10.266, 22.513], [8.851, 9.099, 25.163], [0.105, 1.26, 26.267], [9.01, 6.561, 22.802], [10.397, 1.87, 21.01], [10.451, 5.09, 22.36], [7.107, 2.732, 24.873], [8.846, 7.661, 26.687], [7.154, 4.974, 20.981], [0.612, 3.249, 18.245], [1.849, 9.099, 25.164], [3.598, 7.982, 24.876], [3.275, 1.648, 20.789], [7.082, 7.96, 21.89], [1.849, 5.219, 26.637], [8.854, 2.411, 26.693], [8.895, 9.414, 23.09], [0.099, 6.513, 26.26], [4.442, 4.025, 20.649], [10.441, 5.949, 18.414], [1.868, 4.475, 22.898], [5.208, 9.385, 23.073], [4.156, 2.589, 19.658], [9.758, 8.725, 17.484], [5.716, 3.724, 18.068], [5.877, 9.568, 14.906], [6.189, 7.665, 17.92], [9.757, 4.368, 20.508], [7.134, 0.356, 19.42], [1.434, 7.078, 15.446], [2.486, 5.364, 17.505], [5.031, 0.357, 15.58], [0.621, 9.594, 17.935], [0.311, 1.367, 10.48], [0.087, 0.637, 18.579], [1.523, 9.872, 16.554], [9.317, 6.566, 14.921], [7.017, 3.142, 17.069], [5.114, 7.566, 16.661], [3.522, 9.505, 21.001], [5.342, 7.406, 19.415], [8.492, 3.897, 18.1], [0.376, 5.964, 14.778], [6.19, 1.681, 16.031], [5.976, 9.899, 20.599], [7.982, 1.428, 17.983], [8.394, 1.37, 22.763], [7.294, 6.355, 17.707], [1.572, 8.64, 19.094], [0.48, 4.529, 15.656], [5.371, 1.438, 19.147], [1.278, 4.856, 18.546]]}, "structure_after_r2SCAN": {"cell_angstrom": [10.5, 10.5, 32.0], "elements": "O Si O O O Si Si Si Si O O Si O O O O Si O O O O O O Si O Si O O O O O Si O O O O Si O O Si O O Si O Si Si O O O Si Si Si Si O Si Si O Si O O O Si Si O O O O O O O O O O Hf O O O Hf Hf Hf O O O Hf O O O O Hf Hf Hf Hf O Hf Hf O O O O O Hf Hf O O O Hf Hf Hf O O O O O O O Hf O O O O O O O Hf O O Hf Hf Hf O O Hf O O O O Hf O O O O O O Hf O O O O Tc O O O Tc O Nb O O Tc Tc O O O O Nb O O O O Tc O O O O O O O O Tc", "tags": "1001110111111100000110001101011101111010101110000101000111010000011100012222111221212111111121221122212122212222111211122112121221112211221122121111111111111111111111111111111111", "positions_angstrom": [[4.869, 9.693, 12.025], [4.524, 10.298, 5.97], [1.972, 4.996, 6.516], [3.529, 0.177, 9.922], [5.93, 3.491, 13.091], [5.47, 3.118, 11.574], [3.104, 3.962, 7.086], [1.209, 6.567, 11.705], [5.616, 8.552, 11.171], [1.161, 8.977, 10.0], [0.762, 5.667, 12.996], [1.286, 9.388, 11.606], [4.61, 1.754, 11.672], [9.804, 3.697, 11.078], [4.598, 0.019, 7.608], [3.506, 0.895, 5.306], [0.924, 6.164, 6.981], [7.426, 4.479, 6.363], [9.435, 8.549, 8.68], [2.351, 5.826, 10.829], [7.176, 8.172, 11.576], [1.912, 10.171, 6.911], [0.801, 6.593, 8.55], [9.848, 1.529, 6.314], [1.728, 7.987, 12.314], [7.051, 4.412, 13.819], [3.828, 8.836, 5.745], [8.741, 1.511, 12.225], [4.62, 3.964, 6.419], [0.533, 2.667, 12.792], [6.964, 5.888, 13.159], [0.153, 7.784, 9.461], [3.237, 8.404, 8.264], [6.862, 3.143, 10.683], [6.905, 4.401, 15.425], [4.466, 4.235, 10.949], [3.842, 0.347, 11.513], [7.57, 10.186, 7.563], [8.557, 3.835, 13.542], [2.565, 8.672, 6.79], [10.276, 9.847, 12.01], [9.697, 3.078, 6.72], [9.417, 2.97, 12.53], [5.13, 7.006, 11.49], [6.713, 6.584, 11.731], [2.15, 1.126, 6.189], [9.974, 0.565, 7.627], [9.91, 5.659, 6.597], [6.497, 2.114, 6.95], [3.081, 4.529, 10.168], [7.138, 0.727, 6.379], [9.561, 0.553, 11.19], [8.919, 4.444, 7.068], [8.658, 4.427, 8.687], [4.135, 9.626, 8.892], [7.308, 4.351, 9.632], [5.413, 8.922, 9.61], [0.716, 2.799, 11.134], [6.092, 4.233, 8.565], [2.35, 0.029, 12.079], [2.488, 2.455, 7.085], [8.942, 10.105, 8.445], [6.124, 3.7, 7.022], [1.508, 7.546, 6.307], [8.492, 1.073, 5.534], [7.306, 5.694, 10.527], [8.624, 0.132, 9.948], [10.373, 6.919, 10.827], [3.309, 4.565, 8.551], [6.03, 0.002, 5.434], [0.724, 1.404, 5.457], [2.067, 3.293, 10.48], [3.525, 2.95, 24.743], [5.275, 4.066, 25.024], [0.028, 5.476, 24.542], [5.268, 5.437, 26.493], [8.537, 7.569, 19.649], [7.07, 3.061, 22.054], [7.034, 6.175, 22.597], [7.028, 1.483, 26.134], [7.026, 0.227, 24.552], [0.167, 9.749, 21.137], [1.774, 10.687, 26.506], [1.798, 8.533, 21.046], [7.022, 8.2, 24.735], [1.701, 1.442, 22.757], [2.057, 9.339, 22.911], [3.233, 7.047, 21.233], [4.954, 8.337, 21.288], [3.372, 0.506, 22.464], [8.394, 5.665, 19.325], [10.32, 0.813, 22.393], [3.513, 5.477, 24.542], [9.514, 2.565, 19.232], [8.778, 4.065, 25.027], [8.772, 5.44, 26.494], [0.406, 7.076, 21.331], [5.655, 1.601, 22.283], [8.78, 10.688, 26.504], [5.275, 10.688, 26.507], [5.272, 9.318, 25.034], [3.697, 5.37, 22.304], [3.522, 0.226, 24.55], [8.33, 10.379, 20.456], [0.027, 2.95, 24.745], [3.518, 6.728, 26.128], [1.776, 4.068, 25.031], [9.143, 8.344, 21.337], [0.027, 0.228, 24.546], [0.021, 8.202, 24.738], [5.279, 2.63, 26.554], [1.768, 7.88, 26.557], [8.606, 4.273, 22.904], [5.122, 6.82, 22.694], [4.23, 10.407, 16.864], [3.526, 1.481, 26.134], [3.889, 0.91, 14.31], [5.475, 4.305, 22.888], [7.522, 2.361, 20.206], [1.778, 2.63, 26.561], [5.273, 7.878, 26.556], [1.906, 5.214, 19.782], [6.839, 9.443, 17.924], [7.02, 6.731, 26.123], [3.06, 3.049, 18.219], [7.018, 5.476, 24.538], [6.978, 10.473, 22.394], [8.773, 9.318, 25.03], [0.027, 1.479, 26.134], [8.944, 6.79, 22.681], [10.309, 2.106, 20.905], [10.376, 5.322, 22.236], [7.029, 2.951, 24.74], [8.768, 7.88, 26.555], [7.107, 5.18, 20.845], [0.534, 3.414, 18.1], [1.771, 9.318, 25.031], [3.521, 8.201, 24.744], [3.158, 1.819, 20.621], [7.013, 8.182, 21.761], [1.772, 5.438, 26.504], [8.776, 2.631, 26.561], [8.828, 9.635, 22.958], [0.021, 6.732, 26.128], [4.331, 4.206, 20.528], [10.32, 6.136, 18.172], [1.797, 4.707, 22.74], [5.125, 9.594, 22.935], [4.06, 2.774, 19.523], [9.743, 8.918, 17.203], [5.615, 3.942, 18.002], [6.007, 9.742, 14.867], [6.15, 7.833, 17.822], [9.731, 4.607, 20.379], [7.066, 0.573, 19.32], [1.199, 7.286, 15.362], [2.324, 5.482, 17.118], [5.021, 0.461, 15.477], [0.549, 9.804, 17.762], [0.317, 1.366, 10.496], [-0.058, 0.785, 18.486], [1.503, 10.199, 16.452], [9.134, 6.898, 14.588], [6.908, 3.312, 17.018], [5.055, 7.756, 16.582], [3.448, 9.705, 20.86], [5.305, 7.545, 19.311], [8.394, 4.056, 18.038], [0.146, 6.181, 14.674], [6.031, 1.879, 15.95], [5.892, 10.098, 20.449], [7.88, 1.6, 17.848], [8.31, 1.584, 22.643], [7.261, 6.543, 17.559], [1.48, 8.834, 18.919], [0.056, 4.803, 15.644], [5.279, 1.626, 19.014], [1.178, 5.057, 18.263]]}, "run_times": ["melt and quench of 2 cells with the learned potential PET-MAD, 64 runs (178 atoms): 2,289 to 5,426 s each on 4 vCPUs (AMD EPYC, Intel Xeon).", "r²SCAN relaxation, 127 runs (178 atoms): 216 to 880 s each on 16 vCPUs (AMD EPYC, Intel Xeon).", "HSE06 single point, 4 runs (178 atoms): 954 to 1,669 s each on 16 vCPUs (AMD EPYC, Intel Xeon)."]}